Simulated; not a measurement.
{"formula": "Hf3SiO8", "space_group": "P-43m", "property": "Raman spectrum", "method": {"name": "harmonic modes at Γ, from force constants, Born charges and Raman tensors by perturbation theory in r²SCAN, with Placzek's formula for a powder's areas at 532 nm and 300 K, off resonance", "program": "The DFT code, with our own scripts for the modes, their symmetries and their areas", "known_error": "In our tests on 40 insulators, half of 110 measured Raman lines were met within 1.4%, and nine in ten within 7%; the line of largest area was the one that is measured strongest in 8 of 10 crystals (whose spectra we took from memory), and no efficiency was set against a measured one."}, "notes": ["Strongest means of largest area. Widths aren't calculated, and a narrow line may stand taller.", "Only a few kinds of bond are examined in naming a mode's motion, so it may also stretch others.", "The values leave out spin–orbit coupling.", "The remaining notes are on the crystal's structure and ground state.", "The gap in r²SCAN is typically 20 to 30% too narrow, by our tests."], "caution": "Some of these results are doubtful; see the notes after them.", "structure": {"cell": {"a": 4.998}, "sites": [["Hf", "3c", 0, 0.5, 0.5], ["Si", "1a", 0, 0, 0], ["O", "4e", 0.193, 0.193, 0.193], ["O", "4e", 0.6957, 0.6957, 0.6957]], "relaxed_in": "r²SCAN", "starting_structure": "a calculated one from the Alexandria database"}, "values": {"lines_allowed_by_symmetry": 10, "strongest_line_cm-1": 580, "strongest_line_percent_of_area": 37, "strongest_line_efficiency_1e-9_per_cm_per_sr": 100, "total_efficiency_1e-9_per_cm_per_sr": 280, "lines": [{"frequency_cm-1": 199, "symmetry": "T2", "area_percent_of_strongest": 7, "kinetic_energy_and_motion": "Hf 57%, O 35%"}, {"frequency_cm-1": 257, "symmetry": "T2", "area_percent_of_strongest": 3, "kinetic_energy_and_motion": "Hf 58%, O 41%"}, {"frequency_cm-1": 319, "symmetry": "T2", "area_percent_of_strongest": 6, "kinetic_energy_and_motion": "O 68%, Si 30%"}, {"frequency_cm-1": 340, "symmetry": "E", "area_percent_of_strongest": 89, "kinetic_energy_and_motion": "O 100%; bends SiO₄ groups"}, {"frequency_cm-1": 470, "symmetry": "A1", "area_percent_of_strongest": 8, "kinetic_energy_and_motion": "O 100%"}, {"frequency_cm-1": 547, "symmetry": "T2", "area_percent_of_strongest": 25, "kinetic_energy_and_motion": "O 89%; bends SiO₄ groups"}, {"frequency_cm-1": 580, "symmetry": "T2", "area_percent_of_strongest": 100, "kinetic_energy_and_motion": "O 81%, Si 16%; stretches Hf–O"}, {"frequency_cm-1": 719, "symmetry": "E", "area_percent_of_strongest": 25, "kinetic_energy_and_motion": "O 100%; stretches Hf–O"}, {"frequency_cm-1": 799, "symmetry": "A1", "area_percent_of_strongest": 10, "kinetic_energy_and_motion": "O 100%; stretches Si–O symmetrically"}, {"frequency_cm-1": 829, "symmetry": "T2", "area_percent_of_strongest": "<1", "kinetic_energy_and_motion": "O 67%, Si 32%; stretches Si–O antisymmetrically"}], "optical_modes_by_where_symmetry_allows_them": {"Raman": "2A1 + 2E", "Raman and infrared": "6T2", "neither Raman nor infrared": "3T1"}, "mean_electronic_permittivity": 4.41}, "ground_state": {"method": "r²SCAN", "program": "dft", "energy_above_hull_meV_per_atom": 69, "magnetic_order": "none"}, "notes_on_the_results": {"notes": ["The line at 340 cm⁻¹ is 89% as strong as the strongest, so a small error could make them change places.", "For the three strongest lines, the sites with at least 15% of the kinetic energy are: O2 (81%) and Si (16%) in the T2 line at 580 cm⁻¹; O1 (81%) and O2 (19%) in the E line at 340 cm⁻¹; O2 (81%) and O1 (19%) in the E line at 719 cm⁻¹. An element's sites are numbered in the structure's order.", "Polar modes are given at their transverse frequencies, with only the Raman area that is scattered within about 15 cm⁻¹ of those. Their longitudinal and oblique waves scatter at other frequencies, up to 894 cm⁻¹, and are left out of the lines, the total and the shares.", "A separate calculation of its harmonic spectrum, by frozen waves, found no imaginary mode at its own wavevectors."]}, "run_times": {"this_property": ["r²SCAN DFPT Γ-point phonons, permittivity and Born charges with their ground state (12 atoms, 5×5×5 k-mesh, further k-points of its own for the field's response): 63 s on 4 vCPUs (Intel Xeon 6975P-C).", "r²SCAN DFPT Raman tensors and χ⁽²⁾ with their ground state (12 atoms, 4×4×4 k-mesh, further k-points of its own for the field's response): 18 s on 16 vCPUs (AMD EPYC).", "Together these used 9.0 vCPU-minutes."]}}